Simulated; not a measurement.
{"formula": "Hf3O3N2", "space_group": "Cm", "property": "point defect", "of": {"defect": "Nb on Hf's site", "site": ["Hf", "2a", 0.0527, 0, 0.6809]}, "method": {"name": "r²SCAN supercell at one k-point, searched from several starting structures in PBEsol, relaxed in VASP, given its energies by single points in our DFT code, corrected for its size, and set against HSE06's band edges", "program": "VASP 6.6.1 for the supercells' structures, with our DFT code for their energies, our DFT code for the band edges and the permittivity, and pydefect 0.10.1 for the correction", "known_error": "Twenty donors' levels were 0.15 eV from measured ones on average, but the seven deeper than 0.1 eV were 0.4 off and the worst 1.4; formation energies were 0.5 eV off for Schottky and Frenkel pairs, nearly all in halides, and a like calculation of neutral oxygen vacancies was 0.8 eV off. All those tests but the oxygen vacancies' had VASP's energies for the supercells, and not our DFT code's. The cells weren't relaxed again in our DFT code, which would usually change the energies only slightly. A capture's relaxation and emission peak are more sensitive to that."}, "notes": ["Where Nb has a partly filled d or f shell, its levels are less sure, since r²SCAN misplaces such a shell.", "Each charge's spin was chosen in PBEsol, at a k-point that splits degenerate levels, so a higher one may be the true one. Only the nearest neighbours are listed, so longer bonds may be left out. HSE06 often makes so wide a gap too narrow, by a few tenths of an eV or, in the widest, by over 2 eV, so levels may lie further from one edge or both than is given, and one just inside the true gap may be missed. The edges' error also passes into the formation energies of charged states, and of those with a shallow or localised carrier.", "The remaining notes are on the crystal's structure and ground state.", "The gap in r²SCAN is typically 20 to 30% too narrow, by our tests."], "caution": "The crystal's structure or ground state is in some doubt; see the notes after the results.", "values": {"host_band_gap_eV": 4.43, "stable_charges": [1, 0, -1, -3], "transition_levels": [{"charges": "+1/0", "above_valence_band_eV": 3.17, "below_conduction_band_eV": 1.25}, {"charges": "0/-1", "above_valence_band_eV": 3.49, "below_conduction_band_eV": 0.94}, {"charges": "-1/-3", "above_valence_band_eV": 3.97, "below_conduction_band_eV": 0.46}], "formation_energy_with_fermi_level_at_valence_band_top_eV": {"+1": -1.41, "0": 1.76, "-1": 5.25, "-2": 9.37, "-3": 13.19}, "formation_energy_with_fermi_level_in_mid_gap_eV": 0.81, "growth_for_these_energies": {"favours_the_defect": "most", "chemical_potentials_from_elements_at_0_K_eV": {"Nb": -1.63, "Hf": -3.06}, "in_equilibrium_with": ["N₂ gas at 1000 K and 1 bar", "solid HfO₂ from the Materials Project", "solid NbN from the Materials Project"]}, "unpaired_electrons": {"+1": 0, "0": 1, "-1": 2, "-3": 0}, "capture_of_a_carrier": {"charge_before": 0, "captures": "hole", "zero_phonon_line_eV": 3.17, "relaxation_energy_eV": 0.75, "mean_phonon_energy_meV": 78, "huang_rhys_factor": 9.6, "classical_barrier_to_nonradiative_capture_eV": 1.97, "emission_peak_if_radiative_eV": 2.43, "emission_width_at_300_K_eV": 0.6}}, "structure": {"cell": {"a": 10.465, "b": 4.037, "c": 10.541, "beta": 90.37}, "sites": [["Hf", "2a", 0, 0, 0], ["Hf", "2a", 0.0023, 0, 0.378], ["Hf", "2a", 0.0527, 0, 0.6809], ["Hf", "2a", 0.6686, 0, 0.1891], ["Hf", "2a", 0.7135, 0, 0.5004], ["Hf", "2a", 0.7164, 0, 0.8716], ["O", "2a", 0.1076, 0, 0.1846], ["O", "2a", 0.1689, 0, 0.866], ["O", "2a", 0.8147, 0, 0.3211], ["O", "2a", 0.8191, 0, 0.0563], ["O", "2a", 0.9043, 0, 0.5531], ["O", "2a", 0.9083, 0, 0.8248], ["N", "2a", 0.1591, 0, 0.5114], ["N", "2a", 0.5565, 0, 0.3553], ["N", "2a", 0.5621, 0, 0.0102], ["N", "2a", 0.6225, 0, 0.6931]], "relaxed_in": "r²SCAN", "starting_structure": "a calculated one from the Alexandria database"}, "ground_state": {"method": "r²SCAN", "program": "our DFT code", "energy_above_hull_meV_per_atom": 20, "magnetic_order": "none"}, "notes_on_the_results": {"notes": ["Charges from +1 to −3 were calculated, in a supercell of 80 atoms whose images lie 10.5 Å apart. There, at one mean-value k-point, away from Γ, VASP relaxed 19 defect structures with PBEsol, and then, with r²SCAN, the best at each charge that the defect held. A relaxation stops, often at its first step in the second functional, once it is predicted to gain under 4 meV more in the first or 8 meV in the second, and that gain is counted. One that runs out of steps may have up to 50 meV left. The size correction (after Kumagai and Oba) uses a static permittivity of 12 to 22 by axis. Of three sites it is on the one that is lowest at a charge of +1, by 0.31 and 0.42 eV in PBEsol. Its other charges were started only there, and on another site its levels may differ. Of the six sites that Hf has, only three were calculated.", "Aligned by the mean electrostatic potential, HSE06's valence-band top lies 0.47 eV below r²SCAN's, and its conduction-band bottom 0.34 eV above r²SCAN's, whose gap is 3.62 eV with the supercell's settings. These values leave out spin–orbit coupling, which narrows the ground state's gap by 0.03 eV. Unless it is said below, a deep level stays put while those edges move, so its depth changes by that edge's shift.", "The formation energies and levels are from single points in our DFT code with r²SCAN, at the same k-point, on the structures that VASP relaxed: the perfect cell's and the defect's at charges of +1, 0, −1, −2 and −3. The elements' energies are our DFT code's too, as the chemical potentials are. The structures, the spins, the orbitals that decide which states count and the relaxation that follows a capture are VASP's. So are r²SCAN's own gap and band edges above, and the energy by which the perfect crystal traps a carrier, which therefore compares only roughly with the energies here.", "The level (−1/−3) takes more than one electron at once (negative U), and there the charge −2 lies 0.15 eV higher.", "At a charge of +1, it has 3 N at 1.99 to 2.07 Å and 3 O at 2.01 to 2.30 Å, where Hf had 3 O at 2.05 to 2.29 Å and 3 N at 2.11 to 2.15 Å. At a charge of 0, with one unpaired electron and 82% of the atoms' spin on one Nb, it has 3 O at 2.01 to 2.33 Å and 3 N at 2.11 to 2.16 Å, where Hf had 3 O at 2.05 to 2.29 Å and 3 N at 2.11 to 2.15 Å. At a charge of −1, with two unpaired electrons and 83% of the atoms' spin on one Nb, it has 3 O at 2.11 to 2.40 Å and 3 N at 2.19 to 2.26 Å, where Hf had 3 O at 2.05 to 2.29 Å and 3 N at 2.11 to 2.15 Å. At a charge of −3, it has 2 O at 2.06 to 2.30 Å and 3 N at 2.22 to 2.45 Å, where Hf had 3 O at 2.05 to 2.29 Å and 3 N at 2.11 to 2.15 Å (of which 1 O is now 2.53 Å away), and lies 0.4 Å off the site.", "These energies put the crystal 1 meV per atom above its competing phases of other formulas, which is within the functional's error, so it is taken as level with them, which narrows the chemical potentials' range or fixes them.", "At a charge of 0 the defect can capture a hole from the valence-band top, which frees 3.17 eV. The atoms then move, by 1.3 amu^½ Å in mass-weighted distance, and give 0.75 eV to phonons, so the emission peaks at 2.43 eV. Of that relaxation, 0.26 eV is the correction for the cell's size, mostly for the ions' polarisation beyond it. The motion and its forces are only those within the cell. By the forces that set off that motion, the phonons' mean energy is 78 meV, and so the Huang–Rhys factor is 9.6. That makes the band 0.57 eV wide at half its height in the cold, and 0.60 eV at 300 K. The two states' parabolas cross 2.0 eV up, which is the classical barrier to capture without light. Any error in HSE06's gap passes into these energies. Stiff modes rule the phonons' mean energy, so the Huang–Rhys factor is a lower bound. The hole is taken from its band's edge, though by this method it first traps itself in this crystal, by perhaps 0.27 eV, which would lower the zero-phonon line by as much. In our tests in GaN, this method's emission peaks were 0.15 to 0.9 eV too low.", "N₂ and O₂ are taken as no richer than at 1000 K and 1 bar, and all else is at 0 K. With the Fermi level less than 1.41 eV above the valence-band top, or less than 0.03 eV below the conduction-band bottom, its energy is below zero, so it would form until it had pushed the Fermi level back.", "The remaining notes are on the crystal's structure and ground state.", "The crystal lies 20 meV per atom above another structure of this formula, one from our own calculations in space group Cmc2_1."]}, "run_times": {"this_property": ["Our DFT code, r²SCAN single point, 7 runs: from 20 s (16 atoms, 48 k-points) to 5.0 min (80 atoms, 1 k-point, spin-polarised, charged cell) on 4 vCPUs, summing to 22 min.", "Our DFT code, HSE06 single point with band energies (16 atoms, 24 k-points, bands at 3 k-points): 87 s on 16 vCPUs (AMD EPYC).", "Our DFT code, r²SCAN single point with band energies (16 atoms, 98 k-points, bands at 4 k-points): 25 s on 4 vCPUs (AMD EPYC).", "Our DFT code, r²SCAN DFPT Γ-point phonons, permittivity and Born charges with their ground state (16 atoms, 48 k-points, further k-points of its own for the field's response): 89 s on 16 vCPUs (AMD EPYC).", "pydefect, finite-size charge corrections, 23 runs: 2 to 3 s each on 4 vCPUs, summing to 47 s.", "Its runs, timed or not, include those on the perfect crystal, and any on an element, but not those behind its hull of competing phases."]}}